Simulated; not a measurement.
{"title": "CCl₄ breaking its C–Cl bond, on bare TiC(100)", "sort": "an etchant's dissociation", "process": "chemical etching, by neutral molecules or atoms in a vacuum, with no ions, light or solvent", "equation": "the surface + CCl₄(g) → CCl₃ (on 2 Ti) + Cl (on 1 Ti), where the CCl₃ is held only through its Cl, with no bond from its C to the surface", "notation": "A star marks an atom that is bound to the rest of the solid, a dot a dangling bond, and (g) one molecule or atom in the gas.", "surface": "bare TiC(100).", "molecules": ["CCl₄, carbon tetrachloride"], "series": [{"series": "A molecule breaks one of its bonds on a bare surface (the surface: bare TiC(100))", "what_changes": "the etchant", "here": "CCl₄"}, {"series": "A molecule breaks one of its bonds on a bare surface (the etchant: CCl₄)", "what_changes": "the surface and its site", "here": "bare TiC(100)"}], "method": {"slab": "The slab was cut from the bulk crystal, with 4 atomic layers. The lowest 2 are held at the bulk's places. For this record DFT relaxed all but the 52 held atoms of the slab's 104 (Ti₅₂C₅₂), in a periodic cell of 11.02 by 11.02 Å at 90° (1.21 nm²) that is 25 Å high.", "dft": "Plane-wave PAW DFT, with a cutoff of 510 eV (around which the plane waves fade out), a 3×3 mesh of k-points centred on Γ, Gaussian smearing of 0.2 eV and a dipole correction. Each gas is one molecule in a box, at the same cutoff. Structures were converged on r²SCAN+rVV10's own forces, to 0.03 eV/Å unless a doubt says otherwise, by our optimiser, in which a learned potential only chooses the next point. Each energy is then a single point with a search for lower electronic states, magnetic ones included. The values in rev-vdW-DF2 and RPBE are such single points on r²SCAN+rVV10's structures, and not those methods' own minima or saddles. RPBE has no dispersion term, so can put a state that dispersion binds, as it does a large adsorbed molecule, far too high.", "search": "Paths were searched with the potential PET-MAD (PET-MAD-S 1.6, learned from r²SCAN without spin), with D3(BJ) added. From 3 choices of reacting atoms it relaxed 112 poses with the bonds half made, tried to climb from 16 of them to saddles, and drove the bonds from 10 other starts, and found 26 paths, repeats included. The choices were of these sorts: with only Cl drawn to Ti; with Cl drawn to Ti and C to C; with Cl drawn to Ti and C to Ti. 5 of the lowest paths were then tried in DFT. The record gives one that runs downhill from the gas if there is one, and otherwise the lowest, preferring those without side reactions. Each saddle has a negative curvature in DFT, and was followed down on both sides. A lower path, or another reaction altogether, may exist. Any barrier between the gas and the path's start wasn't searched for in DFT. Beside those counts, a second search from 36 new starts, with another learned potential, offered DFT one further path. The lowest product was sought from poses of the whole gas, and then by 769 relaxations in another learned potential, with the fragments set down at random sites or as in like cases' products. DFT relaxed 7 of the forms that those searches gave. The times that are listed leave out those searches' runs on the potentials.", "zero_point_terms": "They are harmonic, from the vibrations of 11 atoms at and around the reacting bonds, with all the others held.", "warnings": "The optimiser's points go through the program's interface for dynamics, which can warn of a trajectory's energy whenever the search jumps to an unrelated structure. A real change of electronic state at a given structure shows against its single point, and is then listed as a doubt."}, "known_errors": ["This sort of step hasn't been checked against measurements. Where 17 saddles from the same search were set against experiments, mostly for small molecules on silicon and metals, r²SCAN+rVV10's energy from the gas was off by 0.38 eV on average (70% of their mean size), and too low in 16. In a related check of 14 measured bonds of H, O, Cl and I atoms to metals, r²SCAN+rVV10 overbound by a mean 12% (28% in the four with a halogen), where RPBE erred by 5%.", "In a random 44 steps with a whole barrier, a harder search from another seed moved that by a mean 0.04 eV (3%), and lowered no highest saddle by over 0.05 eV, but in two it found only a barrier 0.3 or 0.5 eV (5 or 48%) higher. Of eight with a partial or stray path, it lowered one by 1.05 eV (75% of those barriers' mean). Of 11 with no barrier, it gave a saddle in one. ", "Energies are electronic ones, extrapolated to no smearing, with no zero-point, thermal or entropy terms and no spin–orbit coupling. They hold for this slab and coverage, and the slab's size wasn't varied for this case."], "reacting_bonds": {"mechanism_searched": "One C–Cl bond parts. The halves were drawn towards open atoms of the surface, but are free to end anywhere, or to part further.", "site_and_mechanism": "with only Cl drawn to Ti", "bonds_to_break": ["Cl106–C105"], "pairs_that_the_search_drew_together": ["Ti79–Cl106"]}, "outcome": "One saddle was found on the path. The lowest product found in which two of the gas's bonds have parted is CCl₂ (on 1 C and 3 Ti) + 2 Cl (each on 1 Ti). The lowest product found with just one bond parted gives -1.14 eV in r²SCAN+rVV10, but has a poor site or pose, and from a better one its fragments parted further as DFT relaxed them.", "values": [{"quantity": "barrier", "definition": "The energy of the saddle less that of intermediate 1.", "eV": {"r²SCAN+rVV10": 0.39, "rev-vdW-DF2": 0.37, "RPBE": 0.4}, "agreement": "The slab's 2 methods with dispersion span 0.02 eV, or 5% of r²SCAN+rVV10's value.", "zero_point_term_to_add_eV": {"r²SCAN+rVV10": -0.04}}, {"quantity": "saddle's energy from the gas", "definition": "The energy of the saddle less that of the reactants apart. It's negative where the saddle lies below the gas's level.", "eV": {"r²SCAN+rVV10": -0.33, "rev-vdW-DF2": -0.26, "RPBE": 0.72}, "agreement": "The slab's 2 methods with dispersion agree on the sign, and span 0.07 eV, or 21% of r²SCAN+rVV10's value. RPBE, without dispersion, has the opposite sign to r²SCAN+rVV10.", "zero_point_term_to_add_eV": {"r²SCAN+rVV10": -0.03}}, {"quantity": "reverse barrier", "definition": "The energy of the saddle less that of the path's end.", "eV": {"r²SCAN+rVV10": 0.27, "rev-vdW-DF2": 0.04, "RPBE": 0.07}, "agreement": "The slab's 2 methods with dispersion span 0.23 eV, or 85% of r²SCAN+rVV10's value.", "zero_point_term_to_add_eV": {"r²SCAN+rVV10": -0.01}}, {"quantity": "largest rise", "definition": "Each method's own largest rise from one state to a later one, between the reactants and the products, among the states that it calculated. In r²SCAN+rVV10 it's from intermediate 1 to the saddle.", "eV": {"r²SCAN+rVV10": 0.39, "rev-vdW-DF2": 0.37, "RPBE": 0.72}, "agreement": "The slab's 2 methods with dispersion span 0.02 eV, or 5% of r²SCAN+rVV10's value.", "zero_point_term_to_add_eV": {"r²SCAN+rVV10": -0.04}}, {"quantity": "adsorption energy", "definition": "The energy of intermediate 1 less that of the reactants apart. It's negative where the gas binds, before it reacts. Only places near the reacting sites were searched.", "eV": {"r²SCAN+rVV10": -0.72, "rev-vdW-DF2": -0.63, "RPBE": 0.32}, "agreement": "The slab's 2 methods with dispersion agree on the sign, and span 0.09 eV, or 12% of r²SCAN+rVV10's value. RPBE, without dispersion, has the opposite sign to r²SCAN+rVV10.", "zero_point_term_to_add_eV": {"r²SCAN+rVV10": 0.02}}, {"quantity": "reaction energy", "definition": "The energy of the path's end less that of the reactants apart. It's negative where the step releases energy. The product is the minimum in which this path ends, and may not be the lowest.", "eV": {"r²SCAN+rVV10": -0.6, "rev-vdW-DF2": -0.3, "RPBE": 0.64}, "agreement": "The slab's 2 methods with dispersion agree on the sign, and span 0.30 eV, or 50% of r²SCAN+rVV10's value. RPBE, without dispersion, has the opposite sign to r²SCAN+rVV10.", "zero_point_term_to_add_eV": {"r²SCAN+rVV10": -0.02}}, {"quantity": "reaction energy to the lowest product found", "definition": "The energy of a further splitting, to the lowest product of a separate search over sites and conformers, which a learned potential proposed and DFT relaxed. No path to that product was calculated. This case's series take this value. In it C105 is bonded to C94, Cl108, Cl107 and Ti82; Cl106 is bonded to Ti87; Cl109 is bonded to Ti80.", "eV": {"r²SCAN+rVV10": -3.0, "rev-vdW-DF2": -2.68, "RPBE": -1.24}, "agreement": "The slab's 2 methods with dispersion agree on the sign, and span 0.32 eV, or 11% of r²SCAN+rVV10's value. RPBE, without dispersion, has the same sign as r²SCAN+rVV10."}], "rate_constants": {"about": "log₁₀ of rates in s⁻¹ over one saddle at one site, by harmonic transition-state theory. Each takes its method's energies, and r²SCAN+rVV10's quantum vibrations of the atoms that the zero-point terms cover, with those under 50 cm⁻¹ raised to that. The spread is that of the methods with dispersion. It isn't the whole error, since tunnelling, other paths, anharmonic motion and the other atoms' entropy are left out. None is given where a barrier is too low for the theory, or from a molecule that the method binds by under 3kT. They haven't been checked against measurements, and aren't rates of growth or etching.", "tables": [{"of": "From the gas over the saddle. It's for a free site and an ideal gas at 1 Torr, and holds while adsorbed molecules mostly desorb again. None is given where they would mostly fill the site.", "rates": [{"celsius": 250, "log10_per_second": {"r²SCAN+rVV10": null, "rev-vdW-DF2": 4.3, "RPBE": -5.1}}, {"celsius": 600, "log10_per_second": {"r²SCAN+rVV10": 4.1, "rev-vdW-DF2": 3.7, "RPBE": -1.9}, "spread_in_decades": 0.4}]}, {"of": "From intermediate 1 over the saddle. The molecule can desorb instead, so this doesn't rank gases by how readily they react.", "rates": [{"celsius": 25, "log10_per_second": {"r²SCAN+rVV10": 7.0, "rev-vdW-DF2": 7.3, "RPBE": null}, "spread_in_decades": 0.3}, {"celsius": 250, "log10_per_second": {"r²SCAN+rVV10": 9.7, "rev-vdW-DF2": 9.9, "RPBE": null}, "spread_in_decades": 0.2}, {"celsius": 600, "log10_per_second": {"r²SCAN+rVV10": 11.2, "rev-vdW-DF2": 11.3, "RPBE": null}, "spread_in_decades": 0.1}]}, {"of": "Backwards from the path's end over the saddle.", "rates": [{"celsius": 25, "log10_per_second": {"r²SCAN+rVV10": 7.6, "rev-vdW-DF2": 11.6, "RPBE": 11.0}, "spread_in_decades": 4.0}, {"celsius": 250, "log10_per_second": {"r²SCAN+rVV10": 9.6, "rev-vdW-DF2": 11.9, "RPBE": 11.5}, "spread_in_decades": 2.3}, {"celsius": 600, "log10_per_second": {"r²SCAN+rVV10": 10.7, "rev-vdW-DF2": 12.0, "RPBE": 11.8}, "spread_in_decades": 1.3}]}]}, "notes": ["Where two minima follow each other on the path, the saddle between them wasn't located. They can differ in conformation or in bonding."], "states": {"about": "All of these are r²SCAN+rVV10's, unless a key names another method. An atom's number is its place in the cell, and a bonded neighbour is any atom within about 1.3 times the sum of the covalent radii, which at a saddle can be a mere contact. Energies count from the surface before the step, with any arriving gas far away. An imaginary wavenumber is from DFT's curvature along a direction that the optimiser's model gave, so its size is a lower limit. Atoms' moments are Hirshfeld's. Where a molecule has no bound empty level, its LUMO is a state of its box. A d band's centre is taken from 10 eV below the Fermi level to 5 eV above. The dipole is the whole cell's, and is positive where its positive end is on top.", "in_order": [{"state": "the surface before the step", "is": "a minimum", "bonded_neighbours_Å": {"Ti79": "C66 2.08, C92 2.16, C102 2.16, C104 2.16, C101 2.16"}, "bader_charges_e": {"Ti79": 1.78}, "work_function_eV": 4.5, "d_band_centres_from_the_fermi_level_eV": {"Ti79": 1.31}, "dipole_e_Å": -0.26}, {"state": "the arriving gas", "is": "a molecule of CCl₄", "lengths_Å": {"Cl106–C105": 1.77}, "bonded_neighbours_Å": {"C105": "Cl107 1.77, Cl108 1.77, Cl106 1.77, Cl109 1.77", "Cl106": "C105 1.77"}, "bader_charges_e": {"C105": 0.54, "Cl106": -0.13}, "homo_lumo_gap_eV": {"r²SCAN+rVV10": 5.31}}, {"state": "the path's start", "is": "a minimum", "energy_eV": -0.69, "lengths_Å": {"Cl106–C105": 1.78, "Ti79–Cl106": 3.26}, "other_bonds_since_the_reactants": "Ti89–Cl108 formed"}, {"state": "intermediate 1", "is": "a minimum", "energy_eV": -0.72, "lengths_Å": {"Cl106–C105": 1.8, "Ti79–Cl106": 2.8}, "bonded_neighbours_Å": {"Ti79": "C66 2.11, C102 2.16, C104 2.17, C92 2.17, C101 2.17, Cl106 2.80", "C105": "Cl109 1.76, Cl107 1.76, Cl108 1.80, Cl106 1.80", "Cl106": "C105 1.80, Ti79 2.80"}, "bader_charges_e": {"Ti79": 1.79, "C105": 0.51, "Cl106": -0.18, "sum over the atoms from the gas": -0.1}, "work_function_eV": 4.17, "dipole_e_Å": -0.04, "other_bonds_since_the_reactants": "Ti89–Cl108 formed"}, {"state": "the saddle", "is": "a saddle", "energy_eV": -0.33, "lengths_Å": {"Cl106–C105": 2.34, "Ti79–Cl106": 2.48}, "imaginary_wavenumber_per_cm": 188, "bonded_neighbours_Å": {"Ti79": "C102 2.17, C101 2.18, C92 2.18, C104 2.19, C66 2.22, Cl106 2.48", "C105": "Cl107 1.71, Cl109 1.73, Cl108 1.75", "Cl106": "Ti79 2.48"}, "bader_charges_e": {"Ti79": 1.84, "C105": 0.45, "Cl106": -0.49, "sum over the atoms from the gas": -0.47}, "moments_muB": {"cell": -0.51, "Ti79": 0.0, "C105": -0.27, "Cl106": -0.08}, "work_function_eV": 4.63, "dipole_e_Å": -0.33, "other_bonds_since_the_reactants": "Ti89–Cl108 formed"}, {"state": "the path's end", "is": "a minimum", "energy_eV": -0.6, "lengths_Å": {"Cl106–C105": 3.24, "Ti79–Cl106": 2.34}, "bonded_neighbours_Å": {"Ti79": "C102 2.19, C101 2.19, C92 2.20, C104 2.20, C66 2.33, Cl106 2.34", "C105": "Cl107 1.69, Cl108 1.72, Cl109 1.73", "Cl106": "Ti79 2.34"}, "bader_charges_e": {"Ti79": 1.87, "C105": 0.42, "Cl106": -0.67, "sum over the atoms from the gas": -0.71}, "moments_muB": {"cell": -1.0, "Ti79": 0.0, "C105": -0.57, "Cl106": -0.02}, "work_function_eV": 4.83, "dipole_e_Å": -0.46, "other_bonds_since_the_reactants": "Ti81–Cl109 and Ti89–Cl108 formed"}]}, "structures": {"about": "Positions in Å of the reacting groups and the atoms that hold them, with the vacuum along +z. The minima and saddles are r²SCAN+rVV10's. The slab is periodic in its plane, so two bonded atoms may be printed a cell apart.", "the path's start": "C66 9.32 8.47 10.32; Ti79 9.32 8.48 12.41; Ti81 8.47 12.71 12.41; Ti89 6.78 10.17 12.42; C92 11.44 8.90 12.51; C101 7.20 8.04 12.49; C102 8.90 10.59 12.48; C104 9.75 6.35 12.51; C105 8.12 10.47 16.01; Cl106 9.31 9.22 15.58; Cl107 7.82 10.42 17.75; Cl108 6.57 10.13 15.16; Cl109 8.72 12.08 15.56", "the saddle": "C66 9.32 8.47 10.32; Ti79 9.32 8.48 12.54; Ti81 8.48 12.71 12.40; Ti89 6.77 10.17 12.43; C92 11.46 8.90 12.48; C101 7.18 8.03 12.48; C102 8.90 10.61 12.48; C104 9.75 6.33 12.50; C105 8.12 10.15 16.00; Cl106 9.38 8.44 15.01; Cl107 8.03 9.66 17.64; Cl108 6.58 10.07 15.18; Cl109 8.98 11.62 15.73", "the path's end": "C66 9.32 8.47 10.31; Ti79 9.33 8.47 12.64; Ti81 8.47 12.71 12.43; Ti89 6.77 10.17 12.44; C92 11.47 8.90 12.48; C101 7.18 8.04 12.49; C102 8.90 10.61 12.50; C104 9.75 6.32 12.48; C105 8.00 11.15 15.82; Cl106 9.44 8.37 14.98; Cl107 8.39 10.86 17.44; Cl108 6.59 10.36 15.22; Cl109 8.29 12.76 15.25"}, "run_times": ["search for the step's paths with the learned potential PET-MAD and D3(BJ) (109 atoms): 1,987 s on 16 vCPUs (AMD EPYC).", "starts for a second search with the learned potential PET-MAD and D3(BJ) (109 atoms): 200 s on 8 vCPUs (Intel Xeon).", "searches for saddles and their ends with a learned potential, and not DFT (109 atoms): 36 s on one shared H100.", "single points on a second search's paths with the learned potential PET-MAD and D3(BJ) (109 atoms): 38 s on 4 vCPUs (AMD EPYC).", "r²SCAN+rVV10 relaxation, with the learned potential PET-MAD choosing the steps, 12 runs (104 to 109 atoms): 169 to 760 s each on 16 vCPUs (AMD EPYC, AMD EPYC 9755, Intel Xeon, Intel Xeon 6975P-C, Intel Xeon Platinum 8488C).", "r²SCAN+rVV10 single point, with a search for lower electronic states, 15 runs (104 to 109 atoms): 516 to 1,960 s each on 16 vCPUs (AMD EPYC, AMD EPYC 9755, Intel Xeon, Intel Xeon 6975P-C).", "r²SCAN+rVV10 relaxation of a molecule in the DFT code, with the learned potential PET-MAD choosing the steps (5 atoms): 13 s on 8 vCPUs (AMD EPYC).", "r²SCAN+rVV10 single point of a molecule in the DFT code, with a search for lower electronic states (5 atoms): 16 s on 8 vCPUs (AMD EPYC).", "r²SCAN+rVV10 search for saddles and their ends in the DFT code, with the learned potential PET-MAD choosing the steps (109 atoms): 8,167 s on 16 vCPUs (Intel Xeon).", "r²SCAN+rVV10 search for saddles and their ends in the DFT code, with the learned potential PET-MAD choosing the steps (109 atoms): 28,489 s on 32 vCPUs (Intel Xeon).", "r²SCAN+rVV10 single point, with a search for lower electronic states, 4 runs (109 atoms): 266 to 476 s each on 32 vCPUs (AMD EPYC, Intel Xeon).", "rev-vdW-DF2 single point, with a search for lower electronic states, 2 runs (104 to 109 atoms): 323 to 706 s each on 16 vCPUs (AMD EPYC, AMD EPYC 9755).", "RPBE single point, with a search for lower electronic states, 2 runs (104 to 109 atoms): 296 to 621 s each on 16 vCPUs (AMD EPYC 9755, Intel Xeon).", "rev-vdW-DF2 single point of a molecule in the DFT code, with a search for lower electronic states (5 atoms): 15 s on 8 vCPUs (AMD EPYC).", "RPBE single point of a molecule in the DFT code, with a search for lower electronic states (5 atoms): 16 s on 8 vCPUs (Intel Xeon).", "rev-vdW-DF2 single points on 3 structures in the DFT code, with a search for lower electronic states (109 atoms): 1,183 s on 32 vCPUs (Intel Xeon).", "RPBE single points on 3 structures in the DFT code, with a search for lower electronic states (109 atoms): 593 s on 32 vCPUs (AMD EPYC).", "r²SCAN+rVV10 force constants by finite differences in the DFT code, 2 runs (109 atoms): 1,805 to 3,539 s each on 32 vCPUs (AMD EPYC, Intel Xeon).", "r²SCAN+rVV10 force constants by finite differences in the DFT code (5 atoms): 65 s on 8 vCPUs (AMD EPYC).", "r²SCAN+rVV10 force constants by finite differences in the DFT code, 2 runs (104 to 109 atoms): 1,064 to 3,507 s each on 16 vCPUs (Intel Xeon)."]}